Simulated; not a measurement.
{"material": "amorphous Be₀.₈Al₀.₂O₁.₁ on 4H-SiC", "family": "amorphous insulators on GaN and silicon carbide", "design": {"channel": "4H-SiC", "host": "Be", "guest": "Al", "share": 0.2, "nitrogen": 0}, "what": "one cell of amorphous Be₀.₈Al₀.₂O₁.₁", "formula": "Al14Be56O77", "method": "Quenched from the melt with the learned potential PET-MAD, which also gave the vibrations, and relaxed with its cell in r²SCAN (our DFT code). The gap with vibrations is from one snapshot, so its difference from the gap at rest is noisy. A gap is at Γ. It passes over one filled level for every 20 anions, and up to as many empty ones that are spread over fewer than ten atoms. The optical permittivity is from r²SCAN in VASP.", "check_against_measurements": {"summary": "Barriers for holes were compared with 18 photoemission values from three groups, mostly of simple oxides on GaN. A change of insulator within one group's values was 0.63 eV off, against 1.03 eV for predicting no change, but among the metal oxides alone it was hardly better than predicting no change. Barriers for electrons failed the same check (1.6 eV off, no better than no change), and oxynitrides, the interface's own dipole and the other properties are unchecked.", "properties": {"barrier for holes": {"bar": "missed, with an error in a change of 0.63 eV, where 0.5 was allowed and predicting no change gives 1.03", "least_change_taken_as_resolved": "0.65 eV"}}, "failed": {"barrier for electrons": "an error in a change of 1.63 eV, against a bar of 0.50 and 1.60 for predicting no change"}}, "known_limit": "Against 12 measured cases on GaN and SiC, ten of this method's conduction edges were within about 0.8 eV, as often high as low. MgO's was about 3 eV too low, and that of an oxide of Al and Ti 1.5 eV too high. So a change in the barrier for electrons between insulators was no better than predicting none.", "caveats": ["By our own rule, a cell is partly crystallised if its cations' strongest Bragg peak is over half a perfect crystal's. Glassy ones have 0.15 to 0.4 of it, and some lie between.", "The hybrid's gaps of these glasses can miss those of real films by about 2 eV either way. Silica's is 9.9 eV against a measured 8.9 (Afanas'ev and Stesmans, 2000), and MgO's barriers on GaN are 2.3 eV for holes and 0.1 for electrons, against a measured 1.2 and 2.8 (Supardan and colleagues, 2019)."], "quench_ps": 14.4, "partly_crystallised": false, "density_g_cm3": 2.424, "optical_permittivity_zz": 2.581, "gap_ev": {"r2scan": 5.129, "hse06": 6.263, "dielectric_dependent_pbe0": 8.369, "dielectric_dependent_pbe0_with_vibrations": 7.999}, "cations": {"Al": {"anions_around": 4.214, "median_bond_angstrom": 1.778}, "Be": {"anions_around": 3.339, "median_bond_angstrom": 1.577}}, "largest_force_left_ev_angstrom": 0.043, "structure_from_learned_potential": {"lattice_angstrom": [[11.319, 0.0, 0.0], [0.0, 11.319, 0.0], [0.0, 0.0, 11.319]], "sites_fractional": [["O", 0.5179, 0.3858, 0.6065], ["Be", 0.4183, 0.3325, 0.5283], ["Al", 0.9122, 0.685, 0.336], ["Be", 0.9717, 0.5776, 0.8703], ["Al", 0.1619, 0.8635, 0.7354], ["Al", 0.5831, 0.7026, 0.6154], ["O", 0.5701, 0.7548, 0.1164], ["O", 0.3638, 0.1875, 0.9963], ["Be", 0.9687, 0.4233, 0.0495], ["O", 0.8358, 0.5569, 0.3006], ["O", 0.1568, 0.2523, 0.9152], ["O", 0.2063, 0.4082, 0.7488], ["Al", 0.4053, 0.1468, 0.8465], ["Be", 0.7269, 0.5182, 0.9897], ["O", 0.512, 0.1645, 0.2018], ["Be", 0.6599, 0.1216, 0.1998], ["O", 0.4261, 0.5856, 0.1176], ["O", 0.2776, 0.1166, 0.238], ["O", 0.4414, 0.9569, 0.1198], ["O", 0.298, 0.3899, 0.5144], ["Al", 0.6227, 0.3219, 0.514], ["O", 0.9395, 0.1833, 0.2572], ["O", 0.7994, 0.7926, 0.0705], ["Be", 0.2935, 0.6081, 0.2221], ["Be", 0.9908, 0.1891, 0.6521], ["Be", 0.5546, 0.6209, 0.186], ["Be", 0.6904, 0.909, 0.7565], ["O", 0.9817, 0.5, 0.7591], ["Be", 0.9831, 0.7555, 0.5773], ["Be", 0.8336, 0.2315, 0.3279], ["O", 0.8558, 0.5095, 0.0569], ["Be", 0.2076, 0.4304, 0.6066], ["O", 0.4362, 0.011, 0.3592], ["O", 0.674, 0.6413, 0.9352], ["O", 0.0475, 0.4065, 0.1698], ["O", 0.4329, 0.984, 0.5959], ["Be", 0.8119, 0.4623, 0.4107], ["Be", 0.5549, 0.8927, 0.17], ["O", 0.5393, 0.6071, 0.3216], ["O", 0.3463, 0.5929, 0.7167], ["O", 0.7673, 0.1974, 0.8144], ["Al", 0.1958, 0.032, 0.1361], ["Be", 0.4113, 0.0637, 0.236], ["O", 0.6228, 0.789, 0.7427], ["Be", 0.3669, 0.9414, 0.7094], ["Be", 0.085, 0.6927, 0.1288], ["Be", 0.805, 0.642, 0.5718], ["O", 0.4953, 0.2572, 0.4388], ["O", 0.8894, 0.3479, 0.3769], ["Be", 0.1244, 0.0624, 0.7577], ["O", 0.0871, 0.8338, 0.6048], ["O", 0.2267, 0.9484, 0.004], ["O", 0.6284, 0.027, 0.7285], ["Be", 0.6961, 0.1181, 0.46], ["Al", 0.7963, 0.8887, 0.196], ["Be", 0.6352, 0.6661, 0.8105], ["O", 0.2333, 0.0035, 0.7038], ["Be", 0.194, 0.5262, 0.0021], ["Al", 0.3787, 0.9225, 0.9799], ["Be", 0.2325, 0.1678, 0.3668], ["O", 0.9149, 0.6985, 0.8827], ["O", 0.1574, 0.2864, 0.3563], ["O", 0.25, 0.4919, 0.2931], ["O", 0.327, 0.7308, 0.2838], ["O", 0.5489, 0.2024, 0.8806], ["Be", 0.6862, 0.776, 0.3965], ["O", 0.999, 0.6804, 0.4641], ["O", 0.7994, 0.7968, 0.324], ["Be", 0.9177, 0.9881, 0.757], ["Be", 0.1338, 0.8545, 0.9592], ["Be", 0.9139, 0.7681, 0.9982], ["Be", 0.0357, 0.8623, 0.1901], ["Be", 0.6482, 0.1373, 0.8046], ["Al", 0.312, 0.6965, 0.8357], ["Be", 0.3811, 0.4757, 0.0349], ["O", 0.6928, 0.401, 0.9241], ["O", 0.8209, 0.8989, 0.7944], ["O", 0.318, 0.8046, 0.707], ["Be", 0.9714, 0.0864, 0.175], ["Be", 0.3485, 0.0018, 0.4727], ["Be", 0.794, 0.5306, 0.1759], ["Be", 0.5484, 0.9552, 0.3996], ["Be", 0.0473, 0.2175, 0.994], ["O", 0.3038, 0.5536, 0.9224], ["Be", 0.2037, 0.2657, 0.7776], ["Be", 0.5632, 0.013, 0.6075], ["O", 0.1697, 0.7664, 0.86], ["O", 0.1186, 0.1839, 0.6933], ["O", 0.6573, 0.5311, 0.1368], ["Al", 0.9515, 0.4439, 0.6171], ["O", 0.265, 0.885, 0.4418], ["O", 0.8429, 0.5182, 0.5396], ["O", 0.3259, 0.2071, 0.7312], ["O", 0.8792, 0.7222, 0.6537], ["O", 0.9325, 0.9581, 0.1915], ["O", 0.9051, 0.0861, 0.6658], ["Be", 0.2532, 0.1301, 0.6275], ["O", 0.4969, 0.3768, 0.0341], ["O", 0.2226, 0.6704, 0.5259], ["Be", 0.5559, 0.3755, 0.902], ["O", 0.5279, 0.3865, 0.2583], ["Be", 0.5225, 0.4717, 0.7079], ["Be", 0.5662, 0.4274, 0.1395], ["O", 0.9292, 0.2914, 0.9937], ["Be", 0.684, 0.7315, 0.0349], ["O", 0.6844, 0.2009, 0.0719], ["Be", 0.3361, 0.483, 0.8007], ["O", 0.2607, 0.4028, 0.0677], ["O", 0.091, 0.4753, 0.5477], ["O", 0.0674, 0.5002, 0.9477], ["Be", 0.1915, 0.8038, 0.5169], ["O", 0.6054, 0.5794, 0.709], ["O", 0.452, 0.7041, 0.5354], ["O", 0.0412, 0.8021, 0.0464], ["O", 0.5649, 0.8281, 0.3516], ["O", 0.0168, 0.7295, 0.2368], ["Al", 0.0183, 0.3146, 0.2917], ["Be", 0.2369, 0.3973, 0.39], ["O", 0.1849, 0.6045, 0.1199], ["Al", 0.4505, 0.7209, 0.3808], ["O", 0.698, 0.7074, 0.5122], ["O", 0.6676, 0.9748, 0.1873], ["Be", 0.4537, 0.7033, 0.0516], ["O", 0.4125, 0.9913, 0.8449], ["Al", 0.7771, 0.2701, 0.9535], ["O", 0.6758, 0.431, 0.4217], ["O", 0.0721, 0.1163, 0.0863], ["O", 0.9162, 0.298, 0.6423], ["O", 0.7155, 0.1649, 0.3292], ["Al", 0.5198, 0.2155, 0.0478], ["O", 0.637, 0.002, 0.4906], ["Be", 0.5116, 0.262, 0.3041], ["O", 0.7143, 0.2089, 0.564], ["O", 0.1612, 0.9083, 0.2263], ["Be", 0.8118, 0.1991, 0.6734], ["Be", 0.2603, 0.279, 0.0039], ["Be", 0.2514, 0.8466, 0.3122], ["Be", 0.3338, 0.6832, 0.6116], ["Be", 0.0917, 0.4469, 0.8198], ["Be", 0.1103, 0.6023, 0.5009], ["O", 0.2672, 0.1201, 0.4899], ["O", 0.4621, 0.4259, 0.8197], ["O", 0.0473, 0.9643, 0.8104], ["Be", 0.1781, 0.4562, 0.1787], ["Be", 0.5803, 0.4797, 0.3428], ["O", 0.4012, 0.7693, 0.9486], ["Be", 0.8681, 0.7713, 0.7784]]}, "structure_after_r2scan": {"lattice_angstrom": [[11.375, 0.133, -0.2], [0.133, 11.402, 0.075], [-0.2, 0.075, 11.173]], "sites_fractional": [["O", 0.5264, 0.3886, 0.6032], ["Be", 0.4236, 0.3347, 0.5287], ["Al", 0.9137, 0.6845, 0.3251], ["Be", 0.9725, 0.5753, 0.8697], ["Al", 0.1667, 0.8628, 0.7276], ["Al", 0.5866, 0.7043, 0.6129], ["O", 0.5753, 0.7529, 0.118], ["O", 0.3655, 0.1897, 0.9971], ["Be", 0.9687, 0.4223, 0.049], ["O", 0.8431, 0.5537, 0.3012], ["O", 0.1551, 0.259, 0.9192], ["O", 0.2082, 0.406, 0.753], ["Al", 0.4067, 0.1392, 0.8517], ["Be", 0.7258, 0.5156, 0.9942], ["O", 0.5126, 0.1661, 0.2036], ["Be", 0.6616, 0.1204, 0.2052], ["O", 0.4521, 0.5736, 0.1045], ["O", 0.2753, 0.117, 0.2335], ["O", 0.4365, 0.9516, 0.1282], ["O", 0.3002, 0.3898, 0.5215], ["Al", 0.6262, 0.3187, 0.5116], ["O", 0.9433, 0.181, 0.2617], ["O", 0.7953, 0.8022, 0.0603], ["Be", 0.2572, 0.6167, 0.2389], ["Be", 0.9895, 0.192, 0.659], ["Be", 0.57, 0.6225, 0.1867], ["Be", 0.6991, 0.9067, 0.7594], ["O", 0.9866, 0.4991, 0.7588], ["Be", 0.9846, 0.7601, 0.5686], ["Be", 0.8377, 0.2266, 0.3332], ["O", 0.8563, 0.5068, 0.058], ["Be", 0.21, 0.4315, 0.6116], ["O", 0.4343, 0.0142, 0.3625], ["O", 0.67, 0.6392, 0.9402], ["O", 0.0493, 0.3986, 0.1699], ["O", 0.4349, 0.9807, 0.5994], ["Be", 0.8143, 0.4603, 0.4104], ["Be", 0.5529, 0.8882, 0.184], ["O", 0.5465, 0.6098, 0.3223], ["O", 0.3373, 0.5931, 0.7162], ["O", 0.7649, 0.1962, 0.8193], ["Al", 0.1928, 0.0312, 0.1317], ["Be", 0.4107, 0.0639, 0.2344], ["O", 0.6357, 0.7874, 0.741], ["Be", 0.3692, 0.9382, 0.7119], ["Be", 0.0826, 0.7067, 0.1137], ["Be", 0.8088, 0.6451, 0.5657], ["O", 0.4957, 0.2584, 0.4379], ["O", 0.8926, 0.344, 0.381], ["Be", 0.1275, 0.0614, 0.7582], ["O", 0.086, 0.8394, 0.5962], ["O", 0.2246, 0.9515, 0.9993], ["O", 0.6325, 0.0224, 0.7332], ["Be", 0.6991, 0.1117, 0.4657], ["Al", 0.7932, 0.8922, 0.1904], ["Be", 0.6393, 0.6653, 0.8111], ["O", 0.2326, 0.0024, 0.7004], ["Be", 0.1925, 0.531, 0.0101], ["Al", 0.3749, 0.9163, 0.9849], ["Be", 0.2359, 0.1677, 0.3633], ["O", 0.9101, 0.6931, 0.8811], ["O", 0.1627, 0.2888, 0.3534], ["O", 0.2333, 0.4965, 0.301], ["O", 0.3205, 0.7289, 0.286], ["O", 0.5502, 0.186, 0.8864], ["Be", 0.6845, 0.7737, 0.3878], ["O", 0.9997, 0.6823, 0.4576], ["O", 0.7957, 0.7928, 0.3156], ["Be", 0.9236, 0.9876, 0.7646], ["Be", 0.121, 0.8725, 0.9401], ["Be", 0.9071, 0.778, 0.9872], ["Be", 0.0295, 0.8681, 0.1809], ["Be", 0.6496, 0.1316, 0.8102], ["Al", 0.3072, 0.6942, 0.8369], ["Be", 0.3793, 0.4757, 0.0327], ["O", 0.6904, 0.4021, 0.9248], ["O", 0.8314, 0.8971, 0.798], ["O", 0.3192, 0.8038, 0.7055], ["Be", 0.9686, 0.0875, 0.1738], ["Be", 0.3486, 0.0016, 0.474], ["Be", 0.7975, 0.5213, 0.1779], ["Be", 0.5468, 0.9556, 0.4011], ["Be", 0.0452, 0.2203, 0.993], ["O", 0.3005, 0.5487, 0.9244], ["Be", 0.2054, 0.2642, 0.7804], ["Be", 0.5645, 0.0087, 0.611], ["O", 0.1677, 0.7681, 0.8554], ["O", 0.1186, 0.1847, 0.6965], ["O", 0.6627, 0.5229, 0.1435], ["Al", 0.9542, 0.4429, 0.6167], ["O", 0.2639, 0.888, 0.4401], ["O", 0.8438, 0.5202, 0.5388], ["O", 0.3248, 0.203, 0.7345], ["O", 0.8841, 0.7268, 0.6456], ["O", 0.926, 0.9623, 0.189], ["O", 0.9092, 0.0889, 0.6764], ["Be", 0.2538, 0.1294, 0.6277], ["O", 0.4949, 0.3742, 0.0308], ["O", 0.2206, 0.6732, 0.5212], ["Be", 0.5552, 0.3887, 0.9066], ["O", 0.5131, 0.3934, 0.2581], ["Be", 0.5265, 0.4728, 0.7055], ["Be", 0.544, 0.4469, 0.1377], ["O", 0.928, 0.2944, 0.9911], ["Be", 0.684, 0.7345, 0.0334], ["O", 0.6888, 0.2013, 0.0784], ["Be", 0.3345, 0.4824, 0.7999], ["O", 0.2635, 0.4026, 0.0785], ["O", 0.0926, 0.4756, 0.5466], ["O", 0.0678, 0.4998, 0.953], ["Be", 0.1897, 0.8065, 0.5105], ["O", 0.6036, 0.5816, 0.7098], ["O", 0.4519, 0.7054, 0.5335], ["O", 0.0336, 0.8178, 0.0332], ["O", 0.5602, 0.8309, 0.342], ["O", 0.0106, 0.733, 0.2226], ["Al", 0.0173, 0.3115, 0.2948], ["Be", 0.2312, 0.3995, 0.3995], ["O", 0.1864, 0.6226, 0.1144], ["Al", 0.4515, 0.7194, 0.3764], ["O", 0.6965, 0.7085, 0.5081], ["O", 0.6629, 0.9756, 0.1897], ["Be", 0.4648, 0.695, 0.0462], ["O", 0.4117, 0.9847, 0.8494], ["Al", 0.7747, 0.2701, 0.9587], ["O", 0.6801, 0.4238, 0.416], ["O", 0.0653, 0.1144, 0.0826], ["O", 0.9137, 0.3003, 0.6472], ["O", 0.7229, 0.1585, 0.3357], ["Al", 0.5241, 0.2164, 0.0482], ["O", 0.6374, 0.9973, 0.4943], ["Be", 0.5049, 0.2672, 0.3008], ["O", 0.7146, 0.2035, 0.569], ["O", 0.156, 0.9091, 0.2218], ["Be", 0.8114, 0.1997, 0.6811], ["Be", 0.2622, 0.2799, 0.009], ["Be", 0.2488, 0.8496, 0.3099], ["Be", 0.3337, 0.6842, 0.6094], ["Be", 0.0951, 0.4429, 0.8265], ["Be", 0.1104, 0.6032, 0.4983], ["O", 0.2671, 0.12, 0.49], ["O", 0.4629, 0.4281, 0.8145], ["O", 0.056, 0.9625, 0.8175], ["Be", 0.1816, 0.4293, 0.189], ["Be", 0.58, 0.4782, 0.3404], ["O", 0.3984, 0.7647, 0.9502], ["Be", 0.8717, 0.769, 0.7723]]}, "run_times": ["r²SCAN and HSE06 on the channel's crystal in our DFT code (8 atoms): 8 s on 16 vCPUs (Intel Xeon).", "melt, quench and vibrations of the glass with PET-MAD, 6 runs (147 atoms): 2,526 to 6,368 s each on 4 vCPUs (AMD EPYC).", "r²SCAN relaxation of the glass in our DFT code, 6 runs (147 atoms): 114 to 233 s each on 16 vCPUs (AMD EPYC).", "levels of the glass in our DFT code, once with HSE06 and twice with dielectric-dependent PBE0, 6 runs (147 atoms): 139 to 283 s each on 16 vCPUs (AMD EPYC, Intel Xeon).", "melt and quench of the insulator on the channel with PET-MAD, 10 runs (306 atoms): 818 to 2,389 s each on 16 vCPUs (AMD EPYC, Intel Xeon).", "r²SCAN relaxation of the stack in our DFT code, 10 runs (402 atoms): 170 to 422 s each on 16 vCPUs (AMD EPYC, Intel Xeon)."]}